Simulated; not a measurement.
{"formula": "Mn4SiO4(TeO3)Cl2", "space_group": "P2_1/m", "property": "orbital make-up of the electronic states", "method": {"name": "r²SCAN+U+rVV10 (U = 1.7 eV on Mn), with Löwdin's projections of the states", "program": "our DFT code", "known_error": "In our tests on eleven compounds of Cr to Ni, VASP's U, which acts on other orbitals than our DFT code's, gave the d states 1 to 9 points more of the valence edge, in one made the lowest empty state another band's, and moved the d states' centre up by up to 0.4 eV and the anion's p down by up to 0.6 in the five where those were compared, while another choice of orbitals often changes a share by 10 to 60% of itself."}, "notes": ["Our DFT code projects the states on free atoms' orbitals, made orthogonal by Löwdin's method, and our own script averages over energy, so counts and shares are approximate.", "A shell's centre is the mean energy of the middle 80% of its filled states, over all its element's atoms, and its marks are the means around their 10% and 90% points. Its count includes its share of the bonds, so a formally empty shell has one too.", "What a shell has below the lowest energy that is counted, as in the 2s bands of N, O and F, is left out, so its count can be short.", "Energies are from the valence-band top, and states are counted down to −12 eV, or −17 for Te 5s. A shell may have gaps between its marks, so its centre is a mean and needn't be a level. Weight in a distant band can pull a mark far out, and the centre too.", "The U lowers the filled states of the shell that it acts on and raises the empty ones, so these figures depend on its size.", "The shares of the highest filled and the lowest empty state are means over any states that are degenerate with them. Those within 0.3 eV can differ, since a flatter band nearby can outweigh that state.", "The rest of the states lies in shells that aren't named, such as most elements' outer s, or in no orbital, as between the atoms. Most metals' empty p shells aren't projected on, so their neighbours' counts and shares take in part of that weight.", "These states are calculated without spin–orbit coupling, which would split Te 5p.", "The remaining notes are on the crystal's structure and ground state.", "In our tests on oxides of divalent Mn or Ni, the gap in r²SCAN with a U was mostly too narrow, by up to 1.8 eV.", "r²SCAN+U+rVV10 can choose the wrong magnetic order, or give one to a crystal that really has none."], "caution": "The crystal's structure or ground state is in some doubt; see the notes after the results.", "structure": {"cell": {"a": 5.489, "b": 6.384, "c": 12.568, "beta": 94.25}, "sites": [["Mn", "2e", 0.0122, 0.25, 0.3313], ["Mn", "2e", 0.1446, 0.25, 0.8321], ["Mn", "4f", 0.3627, 0.0066, 0.1426], ["Si", "2e", 0.8456, 0.25, 0.0614], ["O", "2e", 0.1277, 0.25, 0.1121], ["O", "2e", 0.4844, 0.25, 0.7526], ["O", "2e", 0.8364, 0.25, 0.9302], ["O", "4f", 0.1065, 0.5446, 0.2807], ["O", "4f", 0.2895, 0.5357, 0.9036], ["Te", "2e", 0.7036, 0.25, 0.6414], ["Cl", "2e", 0.1478, 0.25, 0.5175], ["Cl", "2e", 0.5711, 0.25, 0.3254]], "relaxed_in": "r²SCAN+U+rVV10 (U = 1.7 eV on Mn)", "starting_structure": "a measured one from the Crystallography Open Database"}, "values": {"filled_shells": {"Mn 3d": {"electrons_per_atom": 5.2, "centre_eV": -2.43, "lower_mark_eV": -4.9, "upper_mark_eV": -0.5}, "Si 3p": {"electrons_per_atom": 0.9, "centre_eV": -5.29, "lower_mark_eV": -6.3, "upper_mark_eV": -2.4}, "O 2p": {"electrons_per_atom": 5.2, "centre_eV": -3.93, "lower_mark_eV": -6.5, "upper_mark_eV": -1.2}, "Te 5s": {"electrons_per_atom": 1.4, "centre_eV": -9.47, "lower_mark_eV": -10.8, "upper_mark_eV": -2.6}, "Te 5p": {"electrons_per_atom": 1.9, "centre_eV": -5.2, "lower_mark_eV": -6.4, "upper_mark_eV": -1.9}, "Cl 3p": {"electrons_per_atom": 5.6, "centre_eV": -2.62, "lower_mark_eV": -4.4, "upper_mark_eV": -1.2}}, "shares_within_0.3_eV_of_the_valence_band_top_percent": {"Mn 3d": 51, "O 2p": 39, "Cl 3p": 4, "Te 5p": 2, "the rest": 4}, "shares_within_0.3_eV_of_the_conduction_band_bottom_percent": {"Te 5p": 57, "O 2p": 21, "Mn 3d": 5, "Cl 3p": 2, "the rest": 14}, "shares_of_the_highest_filled_state_percent": {"Mn 3d": 49, "O 2p": 44, "Cl 3p": 3, "Te 5p": 1, "the rest": 2}, "shares_of_the_lowest_empty_state_percent": {"Te 5p": 58, "O 2p": 20, "Mn 3d": 6, "Cl 3p": 3, "the rest": 13}}, "ground_state": {"method": "r²SCAN+U+rVV10", "program": "our DFT code", "energy_above_hull_meV_per_atom": 0, "magnetic_order": "antiferromagnetic"}, "notes_on_the_results": {"notes": ["The remaining notes are on the crystal's structure and ground state.", "In its magnetic order, a distortion shifts atoms by up to 0.01 Å, which is averaged out in the structure that is given."]}, "run_times": {"this_property": ["Our DFT code, r²SCAN+U+rVV10 single point with density of states (60 atoms, 45 k-points, 250-point k-mesh for the density of states, spin-polarised): 14 min on 16 vCPUs (AMD EPYC)."]}}